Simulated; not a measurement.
{"formula": "FeP2", "space_group": "Pnnm", "property": "Seebeck coefficient against doping and temperature", "of": {"carriers": "electrons"}, "method": {"name": "Boltzmann equation at a constant relaxation time, on HSE06's bands with spin–orbit coupling, as our own script fitted them to its levels and r²SCAN's", "program": "The DFT code and BoltzTraP2 26.3.1", "known_error": "In our tests on 16 doped crystals with gaps under 1 eV in r²SCAN, it missed 66 measured coefficients by 20 μV/K in the median, and nine in ten by under 70."}, "notes": ["BoltzTraP2 interpolated the bands from 519 k-points that symmetry leaves distinct, and misses further points near the edges by about 2 meV.", "Each mass is that of one parabolic band with as many electrons and the same conductivity or Seebeck coefficient.", "The values without an axis are for grains of all orientations side by side.", "While one sign of carrier conducts, the coefficient depends on how the relaxation time changes with energy, and not on its length. The second set of values has scattering in proportion to the density of states, which in doped crystals missed measurements by more, nearly always falling short, and sometimes had the wrong sign.", "Doping only moves the Fermi level in the static crystal's bands, which is crude at 10²¹ per cm³. Phonon drag and polarons are left out, and whether the crystal can be so doped or so heated isn't calculated."], "caution": "Some of these results are doubtful; see the notes after them.", "structure": {"cell": {"a": 4.928, "b": 5.633, "c": 2.718}, "sites": [["Fe", "2a", 0, 0, 0], ["P", "4g", 0.1713, 0.3692, 0]], "relaxed_in": "r²SCAN", "starting_structure": "a calculated one from the Materials Project"}, "values": {"net_doping_per_cm3": [1e+18, 1e+19, 1e+20, 1e+21], "seebeck_coefficient_microvolt_per_K": {"300 K": [-571, -374, -187, -58], "600 K": [-667, -469, -275, -114], "900 K": [-729, -532, -336, -163]}, "seebeck_coefficient_with_scattering_by_density_of_states_microvolt_per_K": {"300 K": [-517, -321, -143, -30], "600 K": [-610, -412, -220, -61], "900 K": [-661, -464, -268, -93]}, "seebeck_coefficient_by_axis_microvolt_per_K": {"a": {"300 K": [-571, -374, -188, -63], "600 K": [-672, -475, -282, -126], "900 K": [-744, -546, -351, -182]}, "b": {"300 K": [-570, -373, -186, -52], "600 K": [-660, -462, -267, -98], "900 K": [-708, -514, -318, -139]}, "c": {"300 K": [-572, -374, -187, -57], "600 K": [-665, -467, -273, -109], "900 K": [-723, -525, -330, -154]}}, "conductivity_over_relaxation_time_1e18_per_ohm_m_s": {"300 K": [0.028, 0.28, 2.8, 26], "600 K": [0.027, 0.27, 2.7, 26], "900 K": [0.026, 0.26, 2.6, 24]}, "conductivity_over_relaxation_time_by_axis_1e18_per_ohm_m_s": {"a": {"300 K": [0.03, 0.3, 3.0, 29], "600 K": [0.03, 0.3, 3.0, 29], "900 K": [0.03, 0.3, 3.0, 30]}, "b": {"300 K": [0.011, 0.11, 1.1, 9.8], "600 K": [0.01, 0.1, 1.0, 9.0], "900 K": [0.0093, 0.093, 0.92, 8.1]}, "c": {"300 K": [0.043, 0.43, 4.3, 40], "600 K": [0.041, 0.41, 4.1, 38], "900 K": [0.039, 0.39, 3.8, 36]}}, "undoped_seebeck_coefficient_microvolt_per_K": {"900 K": 155}, "undoped_seebeck_coefficient_with_scattering_by_density_of_states_microvolt_per_K": {"900 K": -2}, "undoped_seebeck_coefficient_by_axis_microvolt_per_K": {"a": {"900 K": -241}, "b": {"900 K": 844}, "c": {"900 K": -429}}, "undoped_conductivity_over_relaxation_time_1e18_per_ohm_m_s": {"900 K": 0.0011}, "undoped_conductivity_over_relaxation_time_by_axis_1e18_per_ohm_m_s": {"a": {"900 K": 0.00092}, "b": {"900 K": 0.0014}, "c": {"900 K": 0.001}}, "undoped_carriers_of_each_sign_per_cm3": {"900 K": 1.9e+16}, "fermi_level_above_the_conduction_band_bottom_eV": {"300 K": [-0.11, -0.04, 0.03, 0.19], "600 K": [-0.27, -0.15, -0.02, 0.17], "900 K": [-0.46, -0.28, -0.09, 0.14]}, "conductivity_mass_in_electron_masses": {"300 K": [1.0, 1.0, 1.0, 1.1], "600 K": [1.0, 1.0, 1.0, 1.1], "900 K": [1.1, 1.1, 1.1, 1.2]}, "seebeck_mass_in_electron_masses": {"300 K": [1.8, 1.8, 1.9, 2.0], "600 K": [1.9, 1.9, 1.9, 2.1], "900 K": [2.1, 2.1, 2.1, 2.3]}, "highest_power_factor_over_relaxation_time_1e10_W_per_m_K2_s": {"300 K": 11, "600 K": 33, "900 K": 65}, "doping_at_that_power_factor_per_cm3": {"300 K": 3e+20, "600 K": 1e+21, "900 K": 1e+21}, "seebeck_coefficient_at_that_power_factor_microvolt_per_K": {"300 K": -124, "600 K": -114, "900 K": -163}, "gap_of_these_bands_eV": 1.54}, "ground_state": {"method": "r²SCAN", "program": "dft", "energy_above_hull_meV_per_atom": 0, "magnetic_order": "none"}, "notes_on_the_results": {"notes": ["The bands are r²SCAN's, corrected by a fit to HSE06's own levels at 93 k-points. Near the edges the fit misses a point that is left out of it by about 16 meV, on average.", "The bands have a gap of 1.54 eV, against a gap of 0.66 eV in r²SCAN with spin–orbit coupling.", "Within 0.3 eV of their bottom, the conduction bands have minima at a point near k = (0, 0, 0.24) (2 valleys). Here k is in the reciprocal axes of the conventional cell. Valleys with a barrier of under 15 meV between them count as one.", "The undoped values hang on the gap, and the coefficient above all on the assumption that electrons and holes have the same relaxation time. At 900 K the two sets disagree even in its sign, so the bands alone don't settle it. At 900 K they hold only for a perfect crystal, since a real one's defects can outnumber so few carriers. At 300 and 600 K the gap is too wide for the sums to give them.", "The highest power factor is sought among the dopings of 10¹⁷ to 10²¹ per cm³ that give the coefficient the carriers' own sign, and leave the Fermi level within 0.5 eV of the gap. At 600 and 900 K it is still rising at one of those limits.", "The remaining notes are on the crystal's structure and ground state.", "At its size, the gap in r²SCAN is typically 20 to 40% too narrow, by our tests, and can be under half the real one."]}, "run_times": {"this_property": ["r²SCAN+SOC single point with band energies, 7 runs (6 atoms, 270 k-points): from 7 s (bands at 28 k-points) to 13 s (bands at 161 k-points) on 16 vCPUs (AMD EPYC), summing to 70 s.", "r²SCAN+SOC single point with band energies (6 atoms, 270 k-points, bands at 21 k-points): 12 s on 4 vCPUs (AMD EPYC).", "Gaussian-process model of a hybrid's correction to the bands, 4 runs: 2 to 3 s each on 4 vCPUs (AMD EPYC), summing to 9 s.", "HSE06+SOC single point with band energies, 3 runs (6 atoms, 108 k-points, light settings): from 39 s (bands at 20 k-points) to 54 s (bands at 25 k-points) on 16 vCPUs (AMD EPYC), summing to 2.4 min.", "BoltzTraP2, band interpolation and Boltzmann transport (6 atoms, 7 bands, 519 irreducible k-points): 42 s on 4 vCPUs (AMD EPYC).", "BoltzTraP2, band interpolation and search for valleys (6 atoms, 7 bands, 519 irreducible k-points): 37 s on 4 vCPUs (AMD EPYC).", "Together these used 64 vCPU-minutes."]}}